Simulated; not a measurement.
{"film": "amorphous Ga–Zn oxide (Ga:Zn = 2:1)", "defect": "a proton", "series": "Protons in whole cells of amorphous In–Ga–Zn oxides, from film to film", "method": "Plane-wave PAW DFT in our DFT code, at the one k-point (¼, ¼, ¼) and at the film's own fixed lattice. r²SCAN found the structures, with the middle of a smooth cutoff at 330 eV in the searches and then at 540 eV. HSE06, DD-PBE0 and HISS are single points at those structures, at 510 eV. DD-PBE0 has 1/ε∞ = 0.313 of exact exchange, by the film's calculated ε∞, and HISS is a double range-separated hybrid. An even number of electrons was relaxed without spin, and then tested for a lower magnetic state in r²SCAN, but not in the hybrids. \"HSE06, relaxed\" has each structure converged again in HSE06. The search alone was at the k-point (½, ½, ½). A site is named by the metals about its O in the perfect film. The proton was relaxed from three starts on every O, and from more on the lower ones, with no anneal of the film. The hydride was relaxed in holes throughout the cell, and again about the lowest. A minimum or a hop wasn't kept if its atoms that move over 0.5 Å are 20 or more, and form a chain across the cell, and so join their own images. A glass can relax for good when it's disturbed. So at low or limiting minima the defect was undone and the film relaxed, and any gain of over 0.05 eV was added back there, and at each minimum that is nearer to that film than to the first. That test can miss a gain, so a low site may still owe some of its depth to one. It can also find a gain that a form hadn't taken, which puts that form too high. At −1, H was also searched throughout the cell as a hydroxyl beside two electrons that metals trap, mostly by drawing two metals together as the O between them made way. That search was at (¼, ¼, ¼), and passed over any form whose undoing left the glass itself lower. Each such form has its own correction for images. It had no hops, so how fast it arises is unknown. The table's energies are r²SCAN single points at 540 eV on the search's structures. An O's lowest minimum may also be one that the search for hops came upon, and the low sites were searched hardest. The cell's lowest were relaxed again at 540 eV. A linear fit of ours, of the hybrids' energies to interatomic distances, then picked any further minima of charge +1 that a hybrid might put under the lowest, and up to three of those were converged too. One was passed over if it lay in another relaxed film, or if its own or a neighbour's undoing showed a gain in r²SCAN, or by that fit one of over half its depth in a hybrid. No value is the fit's. A formation energy has the Fermi level at the same method's conduction edge, with the atoms at rest, counts O from ½O₂ and H from ½H₂, and has Kumagai and Oba's correction for a charge's images, as the mean over the cell's converged structures at that charge. The level is the Fermi level at which the lowest forms that were found at the two charges tie, wherever they lie in the cell. It's counted from that edge, so one in the gap is negative. Lengths, charges and harmonic wavenumbers are r²SCAN's. In, Ga and Zn count as bonded to O within 2.65, 2.35 and 2.5 Å, and to H within 2.45, 2.2 and 2.25. A bond to O is broken or made if it passes that by 0.15 Å on both sides.", "film's_making": "The film is modelled by 8 cubic, periodic and stoichiometric cells of 168 atoms, with no surface and no hydrogen of their own. A learned potential cooled each from a melt, at 10 K/ps from 1,900 to 700 K, at no pressure. r²SCAN relaxed the cells to zero pressure, though a cube keeps a shear stress of about 1 GPa, and aged them: it put a vacancy (neutral, and +2) or a proton at each O, or a hydride beside each metal atom, relaxed, undid that and relaxed again, and kept any form that was over 0.04 eV lower with no O–O or metal–metal bond. A wider search can still find lower ones. A sputtered or ALD film isn't made so, and its structure may differ.", "known_errors": "In six cells of different compositions, r²SCAN's search for the proton went on with more starts at every O and about 70% more hops, which lowered the lowest site in one, by 0.06 eV. An anneal by a learned potential, of 32 ps at up to 900 K, then led to a deeper site in two, by 0.12 and 0.18 eV (9 and 15% of the long-range barrier), or in all six, by up to 0.5, if changes that span the cell count. None of those cells was of lowered density. Some of a site's depth in a hybrid may be a gain of the film's that r²SCAN lacks. The remaining tests were of defects at single sites in such films. Forms in five compositions were relaxed again in cells eight times as large, in r²SCAN at the lower cutoff and with no new search. Some bare vacancies then gave their electrons to the band, and fell by 0.4 to 1.5 eV (30% of r²SCAN's gap or more), so the small cell can hold forms that a film wouldn't. They were all three neutral ones whose filled level lay within 0.3 eV of the conduction edge, three of 13 from there to 0.7, and seven of nine at +1 within 0.6, but none of 13 deeper forms. With electrons kept at the defect, 39 levels moved by 0.05 eV (root mean square; 4% of that gap), and 81 formation energies by 0.06, but 20 others, in which more than five atoms move over 0.5 Å, by 0.18 (15%). At the same structures, 16 r²SCAN levels differed in VASP by 0.04 eV, and 40 formation energies by 0.07 (root mean squares; 3 and 5% of the gap). From each method's conduction edge, 29 levels lay on average 0.57 eV higher in r²SCAN than in the RPA with G₀W₀'s edge, and 0.40 higher in HSE06 (19 and 14% of G₀W₀'s gap). DD-PBE0's and HISS's differed from the RPA's by 2 and 5% of it (root mean squares), though their gaps are 17% wider. Those tests were made before the hydroxyl was searched at −1. With about twice the starts its energy stayed within 0.05 eV at 17 of 24 sites, fell at six, by up to 0.3 eV (about 25% of r²SCAN's gap), and rose at one, by 0.4. A site then also starts from the whole cell's other minima, which lowered about one in eight, by a median of 0.3 eV and up to 1.2. Others may be missed by as much. In cells eight times as large, 20 forms with two electrons trapped beside one H were relaxed again too. Five of the nine whose filled level lay over r²SCAN's conduction edge or within 0.3 eV of it gave them to the band, but none of 11 deeper ones. With their electrons kept, their levels moved by 0.05 eV (root mean square; 3% of r²SCAN's gap). With the hydroxyl, 13 r²SCAN levels differed in VASP by 0.02 eV (2% of the gap), and 11 lay on average 0.57 eV over the RPA's, HSE06's 0.36 over, DD-PBE0's 0.04 under and HISS's 0.06 over (19, 12, 1 and 2% of G₀W₀'s gap). The correction for images puts its whole charge at the H, which by a model of two point charges lowers its level by about 0.02 eV.", "lab_check": "We found no measured thermodynamic level or formation energy of this defect in an amorphous film, so those and their trends with composition are unchecked. r²SCAN and HSE06 make H a shallow donor in crystalline ZnO, In₂O₃ and β-Ga₂O₃, as H or muonium is observed to be, while DD-PBE0 and HISS put its (+1/−1) level 0.3 eV under β-Ga₂O₃'s conduction edge. In dense amorphous InGaZnO₄ each method makes the lowest H⁺ stabler than the lowest H⁻ up to the conduction edge, in all eight cells, and in HSE06 no neutral atom was stable at any of 58 sites, as measured carriers and muons imply. A hydroxyl beside two trapped electrons, which was searched after that check, is stabler than the cell's lowest H⁺ at the edge in one of them in DD-PBE0 and HISS, and in none in r²SCAN or HSE06. With no bar set, H⁻'s filled level there (at the 50 or so sites where it stood out from the valence band) was on average 27% shallower in HSE06 than a measured state that grows with H but may be OH's, and 3 to 6% deeper in HISS and DD-PBE0. Five of hydrogen's harmonic wavenumbers in crystalline ZnO and In₂O₃ were 5.3% from measured ones in r²SCAN (root mean square, with the stretches' anharmonicity taken out), which just misses our bar of 5%. HSE06's gap of amorphous InGaZnO₄ is 21% under measured ones, and DD-PBE0's and HISS's are 8 to 9% over.", "cell": {"name": "cell 7", "atoms": "Ga48 Zn24 O96", "side_Å": 12.9, "film's_density_g/cm³": 5.08, "defects_per_cm³": "5e+20"}, "table_in_r²SCAN": {"columns": "the O and its metals; and at its lowest minimum, H's distances to that O and to the next in Å, the furthest move of an atom of the film in Å, and the energy. Energies are in eV, over the table's lowest.", "rows": ["72 Ga2Zn 0.980 2.08 1.4 0.76", "73 Ga2Zn 0.971 2.33 0.5 1.42", "74 Ga2Zn 0.975 2.61 0.2 1.30", "75 GaZn3 0.984 1.99 0.9 1.04", "76 Ga3 0.971 2.48 0.7 1.18", "77 GaZn2 0.989 1.87 0.5 0.59", "78 Ga3 0.982 2.05 0.8 1.02", "79 Ga2Zn 0.984 1.70 0.7 1.22", "80 Ga2Zn 0.973 2.13 1.1 1.04", "81 GaZn2 0.989 1.78 1.5 0.86", "82 Ga3Zn 0.976 2.33 1.0 1.85", "83 Ga2Zn 0.962 2.29 0.5 1.39", "84 GaZn2 0.967 2.84 0.5 0.29", "85 Ga3 0.977 2.04 0.3 1.22", "86 Ga2Zn 0.975 2.29 0.7 1.04", "87 Ga3 0.982 1.80 0.3 0.96", "88 Ga2Zn 0.993 1.69 1.0 0.98", "89 Ga3 0.991 1.63 1.2 0.85", "90 GaZn2 0.966 2.58 0.5 0.60", "91 Ga3 0.996 1.80 0.6 1.65", "92 GaZn3 0.969 2.42 0.4 0.54", "93 Ga2Zn2 0.989 2.00 1.2 1.57", "94 Ga2Zn 0.973 2.10 0.2 1.53", "95 Ga2Zn 0.973 2.16 2.3 0.00", "96 GaZn2 0.978 1.90 1.1 0.27", "97 Ga2Zn 0.991 2.07 1.2 1.05", "98 Ga2Zn 1.007 1.62 1.1 0.56", "99 Ga2Zn 0.975 2.24 0.4 1.37", "100 Ga2Zn 1.015 1.57 1.1 0.58", "101 Ga3 0.985 2.13 0.7 1.18", "102 Ga2Zn 0.979 2.25 0.5 1.10", "103 Ga2Zn 0.979 2.33 1.2 0.81", "104 Ga2Zn 1.032 1.50 0.4 0.48", "105 Ga3 0.978 1.99 1.4 0.44", "106 Ga2Zn 0.980 2.48 0.6 1.78", "107 Ga3 1.005 1.56 0.5 1.37", "109 Ga2Zn 0.976 2.27 1.2 0.78", "110 Ga2Zn 0.977 2.06 2.0 0.70", "111 Ga3 0.997 1.75 1.0 1.15", "112 Ga2Zn 0.971 2.33 0.5 1.00", "113 GaZn2 1.006 1.67 0.5 0.57", "114 Ga3 0.991 1.84 0.6 0.54", "115 Ga3 1.022 1.55 1.1 1.61", "116 Ga3 0.986 1.68 0.7 0.61", "117 GaZn2 1.004 1.55 0.7 0.11", "118 Ga2Zn 0.987 2.23 0.5 1.86", "119 Ga2Zn 0.974 2.35 0.8 1.13", "121 Ga2 1.006 1.63 0.5 0.54", "122 Ga2Zn 0.980 1.98 0.5 1.39", "123 Ga2Zn 0.970 2.51 0.3 1.18", "124 GaZn2 1.001 1.60 0.5 0.11", "125 Zn4 0.994 1.77 0.7 0.47", "126 Ga3 0.982 1.95 1.2 0.66", "127 Ga3 0.973 2.18 1.0 1.09", "128 Ga2Zn 0.980 1.93 2.0 0.63", "129 Ga3 0.980 1.94 0.7 0.93", "131 Ga2Zn 0.981 1.73 1.4 0.42", "132 Ga2Zn 0.977 1.97 1.4 0.67", "133 Ga2Zn 0.974 2.25 0.3 0.83", "134 Ga2Zn2 0.987 2.01 2.1 0.74", "135 Ga2Zn 0.976 2.14 0.4 1.37", "136 Ga2Zn 1.074 1.39 0.6 0.42", "137 Ga2Zn 0.993 1.81 2.0 0.73", "138 Ga2Zn 0.975 1.98 0.3 1.30", "139 Ga2Zn 0.969 2.27 0.9 0.25", "140 Ga3 0.981 1.93 1.3 1.20", "141 Ga2Zn 0.981 1.76 0.5 0.69", "142 GaZn2 0.993 1.77 0.4 0.46", "143 Ga3 1.035 1.46 1.2 0.21", "144 Ga3 0.975 2.43 0.3 1.56", "145 Ga2Zn 0.974 1.95 0.9 0.91", "146 GaZn2 1.011 1.71 1.1 0.62", "147 Ga2 0.984 1.99 1.3 0.69", "148 Ga2Zn2 1.014 1.67 1.1 0.97", "149 Ga2Zn2 1.023 1.56 0.9 1.31", "150 Zn4 0.988 1.80 2.1 0.22", "151 Ga2Zn2 0.969 2.16 1.3 1.24", "152 Ga3 0.984 1.85 0.9 1.62", "153 Ga3 1.000 1.90 0.5 1.60", "154 Ga3 0.974 2.79 0.6 1.40", "155 Ga2Zn2 0.980 2.02 0.6 1.34", "156 Ga2Zn 0.975 2.06 0.7 0.28", "157 Ga2Zn 0.973 2.02 0.8 0.86", "158 GaZn2 1.021 1.51 0.6 0.25", "159 Ga3 1.029 1.51 0.5 0.70", "160 Ga2 0.975 1.98 0.4 0.33", "161 Ga2Zn 0.982 1.92 1.0 0.34", "162 Ga2Zn 0.978 2.31 0.5 1.14", "163 Ga2Zn 1.042 1.43 0.3 0.66", "164 GaZn2 1.018 1.60 0.6 0.60", "165 Ga3 0.969 2.75 0.5 1.11", "166 Ga2Zn 0.971 2.48 0.5 0.56", "167 GaZn2 0.978 2.31 0.7 0.43"], "mean_eV": 0.89, "standard_deviation_eV": 0.44, "mean_by_metals_eV": {"GaZn2": "0.44 at 13 sites", "Ga2": "0.52 at 3 sites", "Ga2Zn": "0.92 at 42 sites", "Ga3": "1.08 at 24 sites", "Ga2Zn2": "1.19 at 6 sites"}}, "O_on_which_no_minimum_was_kept": {"GaZn3": 1, "Ga3": 1, "Ga2Zn": 1}, "cell's_gap_eV": {"r²SCAN": 1.65, "HSE06": 2.89, "DD-PBE0": 4.23, "HISS": 3.79, "HSE06, relaxed": 2.83}, "lowest_at_charge_+1": [{"site": "O 95 (Ga2Zn)", "its_metals_in_the_perfect_film_(and_how_many_O_each_has)": "Ga at 1.83 Å (4 O), Ga at 1.84 Å (4 O), Zn at 2.02 Å (4 O)", "hydrogen_is": "a hydroxyl", "hydrogen": [{"nearest_O_Å": 0.973, "next_O_Å": 2.16, "between_those_O_Å": 3.09, "nearest_O's_metals": "Ga at 1.84 Å (4 O), Zn at 2.00 Å (4 O)", "Bader_charge_e": 0.63}], "H's_wavenumbers_cm⁻¹": [3600, 973, 550], "film's_change": {"furthest_move": "Ga by 2.34 Å", "move_over_0.5_Å": "2 Ga and 3 Zn", "bonds_broken": "3 Ga–O and 2 Zn–O", "bonds_made": "2 Ga–O and 3 Zn–O"}, "atoms_within_3.5_Å_xyz": "H 0.00 0.00 0.00; O -0.47 -0.17 0.84; O 1.65 0.28 -1.37; Ga -2.23 0.29 1.12; Zn 0.43 -1.16 2.33; O -0.97 -2.12 -1.72; O -1.03 0.60 -2.83; O 2.10 -1.73 1.53; O -3.07 -0.60 -0.30; Ga 2.11 -1.38 -2.02; Zn 0.89 1.27 -2.86; Ga -2.27 -2.27 -0.53; O -1.03 3.08 -0.65; Zn 3.06 1.34 -0.61", "formation_energy_eV": {"r²SCAN": -0.7, "HSE06": -0.44, "DD-PBE0": 0.07, "HISS": -0.18, "HSE06, relaxed": -0.38}, "notes": ["This site came from another search of the cell, and was added once this one had ended. No hop from it or form at −1 about it was tried here, so the long-range barrier and D hold only once it's in equilibrium with the other sites. The lowest way out of it that a search at a single site found was 1.92 eV high in r²SCAN."]}, {"site": "O 124 (GaZn2)", "its_metals_in_the_perfect_film_(and_how_many_O_each_has)": "Ga at 1.80 Å (4 O), Zn at 1.90 Å (4 O), Zn at 1.97 Å (5 O)", "hydrogen_is": "a hydroxyl", "hydrogen": [{"nearest_O_Å": 1.001, "next_O_Å": 1.6, "between_those_O_Å": 2.6, "nearest_O's_metals": "Ga at 1.90 Å (4 O), Zn at 2.11 Å (5 O), Zn at 2.14 Å (5 O)", "Bader_charge_e": 0.61}], "H's_wavenumbers_cm⁻¹": [2986, 1292, 960], "film's_change": {"furthest_move": "O by 0.54 Å", "move_over_0.5_Å": "1 O and 1 Zn", "bonds_broken": "1 Zn–O", "bonds_made": "1 Zn–O"}, "atoms_within_3.5_Å_xyz": "H 0.00 0.00 0.00; O -0.68 0.45 0.58; O 1.16 -0.66 -0.89; Ga 0.42 0.85 2.08; Zn -1.52 1.50 -1.08; O -0.58 -2.36 0.36; Ga -0.02 -2.05 -1.42; Ga 2.39 -0.76 0.45; Zn -1.70 -1.07 1.64; O 2.15 0.67 1.65; Zn 1.37 0.37 -2.63; O -0.43 2.92 -0.44; O -0.17 -0.66 2.95; O -0.65 1.01 -2.87; O -1.70 -1.54 -2.15; O -3.16 0.57 -0.74", "formation_energy_eV": {"r²SCAN": -0.58, "HSE06": -0.35, "DD-PBE0": 0.17, "HISS": -0.04, "HSE06, relaxed": -0.29}}], "lowest_H⁻_at_charge_−1,_from_162_starts": [{"hydrogen_is": "H on metal", "hydrogen": [{"nearest_O_Å": 2.602, "its_metals": "Zn at 1.65 Å (3 O), Zn at 1.93 Å (4 O)", "Bader_charge_e": -0.44}], "H's_wavenumbers_cm⁻¹": [1415, 710, 688], "film's_change": {"furthest_move": "O by 1.43 Å", "move_over_0.5_Å": "1 O", "bonds_broken": "2 Zn–O", "bonds_made": "1 Ga–O and 1 Zn–O"}, "atoms_within_3.5_Å_xyz": "H 0.00 0.00 0.00; Zn -0.73 -0.33 1.44; Zn 1.73 0.51 -0.71; O 0.06 2.59 0.21; O 2.48 -0.83 0.65; O -2.15 -1.64 0.70; Ga -1.19 2.34 -1.06; Zn -2.74 -0.40 -0.85; O 0.30 -1.30 2.80; O -2.71 1.52 -0.27; O 2.17 -0.89 -2.12; O -1.38 1.07 2.66; Ga 2.00 -0.76 2.43; Zn 2.07 -2.37 -0.84; O 1.62 1.97 -2.12; O 0.32 -3.30 -0.50; O -1.15 1.58 -2.73; O -2.19 -1.06 -2.52", "formation_energy_eV": {"r²SCAN": 0.34, "HSE06": 0.15, "DD-PBE0": -0.45, "HISS": -0.29, "HSE06, relaxed": 0.16}}, {"hydrogen_is": "H on metal", "hydrogen": [{"nearest_O_Å": 2.517, "its_metals": "Ga at 1.57 Å (4 O)", "Bader_charge_e": -0.4}], "H's_wavenumbers_cm⁻¹": [1863, 815, 731], "film's_change": {"furthest_move": "Zn by 0.44 Å", "bonds_broken": "1 Zn–O", "bonds_made": "1 Zn–O"}, "atoms_within_3.5_Å_xyz": "H 0.00 0.00 0.00; Ga 0.17 1.56 -0.04; O -1.58 -0.86 -1.76; Ga -0.12 -0.19 -2.54; O 1.92 1.59 0.69; O -1.61 1.90 0.82; O -0.21 1.63 -2.04; O -0.46 -0.05 2.75; O 1.92 -1.35 1.53; O 1.45 -1.05 -2.20; Ga -2.06 0.50 1.95; Ga 0.41 -1.69 2.40; O -2.94 -0.73 0.92; Ga 2.53 0.34 1.88; O -0.81 -2.82 1.64", "formation_energy_eV": {"r²SCAN": 0.56, "HSE06": 0.33, "DD-PBE0": -0.26, "HISS": -0.1, "HSE06, relaxed": 0.35}}], "level_(+1/−1)_with_H⁻_alone_at_−1,_from_the_conduction_edge_eV": {"r²SCAN": 0.52, "HSE06": 0.3, "DD-PBE0": -0.26, "HISS": -0.06, "HSE06, relaxed": 0.27}, "methods_agree_on_its_sign": false, "lowest_hydroxyls_beside_two_trapped_electrons_at_charge_−1,_from_351_starts": [{"hydrogen_is": "a hydroxyl", "hydrogen": [{"nearest_O_Å": 0.973, "next_O_Å": 1.97, "between_those_O_Å": 2.82, "nearest_O's_metals": "Ga at 1.93 Å (5 O), Ga at 2.09 Å (4 O)", "Bader_charge_e": 0.6}], "trapped_electrons": {"in_a_bond_whose_level_is_mixed_with_r²SCAN's_highest_valence_state,_or_lies_under_it": "Ga with 3 O (and gains 0.67 e), Ga with 4 O (and gains 0.53 e)", "closest_of_those_metals": "Ga–Ga at 2.52 Å, against 3.26 in the perfect film"}, "H's_wavenumbers_cm⁻¹": [3587, 953, 810], "film's_change": {"furthest_move": "O by 2.05 Å", "move_over_0.5_Å": "1 O and 1 Ga", "bonds_broken": "1 Ga–O and 1 Zn–O", "bonds_made": "1 Ga–O and 1 Zn–O"}, "atoms_within_3.5_Å_xyz": "H 0.00 0.00 0.00; O -0.83 0.47 -0.17; O 1.21 -0.64 1.41; O 0.67 -0.41 -2.23; Ga -0.48 2.37 -0.11; Ga -1.06 0.31 -2.24; O 1.21 2.21 0.63; Ga -0.23 -0.99 2.42; Ga 1.90 1.01 1.85; Zn 2.22 -2.01 0.26; O -1.06 0.66 2.76; O -1.46 -2.10 1.65; O 0.74 -2.92 -0.76; O -0.90 2.28 -2.03; O 3.09 -0.57 -0.77; Ga 0.83 -2.20 -2.44; Zn 2.47 0.39 -2.33; Ga -2.63 1.22 1.91", "formation_energy_eV": {"r²SCAN": 0.21, "HSE06": -0.01, "DD-PBE0": -0.51, "HISS": -0.21, "HSE06, relaxed": 0.0}, "notes": ["The film doesn't go back once this form is undone, but in r²SCAN stays 2.11 eV over where it began, which could hide a gain of its own."]}, {"hydrogen_is": "a hydroxyl", "hydrogen": [{"nearest_O_Å": 0.969, "next_O_Å": 2.07, "between_those_O_Å": 2.73, "nearest_O's_metals": "Ga at 1.94 Å (5 O), Zn at 1.98 Å (4 O), Zn at 2.48 Å (5 O)", "Bader_charge_e": 0.59}], "trapped_electrons": {"of_the_highest_filled_level": "Zn with 3 O has 13% (and gains 0.42 e), Ga with 3 O has 12% (and gains 0.58 e), Zn with 3 O has 11% (and gains 0.27 e)", "closest_of_those_metals": "Zn–Ga at 2.45 Å, against 2.77 in the perfect film"}, "H's_wavenumbers_cm⁻¹": [3676, 924, 587], "film's_change": {"furthest_move": "O by 2.38 Å", "move_over_0.5_Å": "8 O, 1 Ga and 2 Zn", "bonds_broken": "2 Ga–O and 4 Zn–O", "bonds_made": "3 Ga–O and 4 Zn–O"}, "atoms_within_3.5_Å_xyz": "H 0.00 0.00 0.00; O -0.92 -0.03 0.31; O 1.58 -0.90 1.00; Zn -1.02 1.23 1.84; Zn 0.00 -1.75 1.85; Ga -2.34 -0.16 -1.01; O 1.75 -0.02 -1.96; Ga 2.26 -1.23 -0.63; O -1.19 0.52 -2.41; Ga 0.51 1.15 -2.56; O 1.34 2.74 0.86; O -1.70 2.69 0.72; O 0.45 2.79 -1.71; Ga -0.19 3.38 -0.03", "formation_energy_eV": {"r²SCAN": 0.21, "HSE06": 0.03, "DD-PBE0": -0.44, "HISS": -0.09, "HSE06, relaxed": 0.02}, "notes": ["The film doesn't go back once this form is undone, but in r²SCAN stays 1.17 eV over where it began, which could hide a gain of its own."]}, {"hydrogen_is": "a hydroxyl", "hydrogen": [{"nearest_O_Å": 1.008, "next_O_Å": 1.56, "between_those_O_Å": 2.57, "nearest_O's_metals": "Ga at 1.92 Å (4 O), Zn at 2.05 Å (3 O), Zn at 2.28 Å (5 O)", "Bader_charge_e": 0.62}], "trapped_electrons": {"of_the_highest_filled_level": "Ga with 3 O has 14% (and gains 0.68 e), Zn with 3 O has 13% (and gains 0.35 e), Zn with 4 O has 9% (and gains 0.22 e)", "closest_of_those_metals": "Ga–Zn at 2.49 Å, against 2.77 in the perfect film"}, "H's_wavenumbers_cm⁻¹": [2846, 1296, 1009], "film's_change": {"furthest_move": "O by 2.99 Å", "move_over_0.5_Å": "4 O", "bonds_broken": "1 Ga–O and 3 Zn–O", "bonds_made": "2 Ga–O and 3 Zn–O"}, "atoms_within_3.5_Å_xyz": "H 0.00 0.00 0.00; O -0.66 0.50 0.58; O 1.10 -0.71 -0.84; Ga 0.38 0.78 2.16; Zn -1.47 1.72 -0.85; Ga -0.09 -2.12 -1.36; Ga 2.35 -0.83 0.50; O -0.62 -2.43 0.43; Zn -1.76 -1.14 1.71; O 2.11 0.60 1.71; Zn 1.28 0.32 -2.59; O -0.72 1.02 -2.78; O -0.25 -0.73 2.97; O -1.75 -1.56 -2.09; O -3.13 0.66 -0.74", "formation_energy_eV": {"r²SCAN": 0.32, "HSE06": 0.15, "DD-PBE0": -0.34, "HISS": 0.0, "HSE06, relaxed": 0.15}, "notes": ["The film doesn't go back once this form is undone, but in r²SCAN stays 0.74 eV over where it began, which could hide a gain of its own."]}], "that_level_with_the_lower_of_H⁻_and_a_hydroxyl_beside_two_trapped_electrons_eV": {"r²SCAN": 0.45, "HSE06": 0.21, "DD-PBE0": -0.29, "HISS": -0.06, "HSE06, relaxed": 0.19}, "methods_agree_on_that_one's_sign": false, "notes": ["The defect was undone at 46 minima of charge +1, and the film gained under 0.05 eV at each, in r²SCAN."], "run_times": ["rough r²SCAN relaxations of a search, in our DFT code, 36 runs (169 atoms): 300 to 1,214 s each on 8 vCPUs (AMD EPYC, Intel Xeon).", "rough r²SCAN relaxations of a search, in our DFT code, 40 runs (168 to 169 atoms): 8 to 55 s each on one H200.", "r²SCAN single points at the search's sites, with the search for lower states, in our DFT code, 4 runs (169 atoms): 64 to 74 s each on one H200.", "r²SCAN single points at the search's sites, with the search for lower states, in our DFT code, 2 runs (169 atoms): 9 to 11 s each on one H100.", "rough r²SCAN relaxations of a search, in our DFT code (169 atoms): 8 s on one H100.", "r²SCAN relaxation and single point, in our DFT code, 10 runs (168 to 169 atoms): 11 to 20 s each on one H200.", "single points in HSE06, DD-PBE0, HISS, with the search for lower states, in our DFT code, 19 runs (168 to 169 atoms): 35 to 65 s each on one H200.", "HSE06 relaxation and single point, in our DFT code, 10 runs (168 to 169 atoms): 18 to 20 s each on one H200.", "single points in r²SCAN, HSE06, DD-PBE0, HISS, with the search for lower states, in our DFT code (168 atoms): 110 s on one H200.", "single points in HSE06, with the search for lower states, in our DFT code (168 atoms): 32 s on one H200.", "the whole cell's rough r²SCAN force constants, by finite differences, in our DFT code, 16 runs (169 atoms): 106 to 172 s each on one H200.", "r²SCAN saddle search and single point, in our DFT code, 9 runs (169 atoms): 12 to 22 s each on one H200.", "HSE06 saddle search and single point, in our DFT code, 9 runs (169 atoms): 22 to 38 s each on one H200.", "the molecule H₂ in each method, in our DFT code (2 atoms): 56 s on one H200.", "r²SCAN saddle search and single point, in our DFT code, 4 runs (169 atoms): 187 to 413 s each on 8 vCPUs (AMD EPYC, Intel Xeon).", "single points in HSE06, DD-PBE0, HISS, with the search for lower states, in our DFT code, 8 runs (168 to 169 atoms): 38 to 54 s each on one H100.", "HSE06 saddle search and single point, in our DFT code, 4 runs (169 atoms): 28 to 53 s each on one H100.", "the whole cell's rough r²SCAN force constants, by finite differences, in our DFT code, 5 runs (169 atoms): 120 to 134 s each on one H100.", "r²SCAN relaxation and single point, in our DFT code, 7 runs (168 to 169 atoms): 151 to 348 s each on 8 vCPUs (AMD EPYC, Intel Xeon).", "HSE06 relaxation and single point, in our DFT code, 2 runs (169 atoms): 27 to 33 s each on one H100.", "r²SCAN relaxation and single point, in our DFT code, 3 runs (168 to 169 atoms): 16 to 19 s each on one H100.", "r²SCAN force constants by finite differences, in our DFT code, 9 runs (169 atoms): 10 to 15 s each on one H200.", "r²SCAN force constants by finite differences, in our DFT code (169 atoms): 15 s on one H100.", "rough r²SCAN relaxations of a search, in our DFT code, 93 runs (168 to 169 atoms): 154 to 2,000 s each on 4 vCPUs (AMD EPYC, Intel Xeon).", "single points in HSE06, DD-PBE0, HISS, with the search for lower states, in our DFT code, 3 runs (169 atoms): 1,353 to 1,810 s each on 16 vCPUs (AMD EPYC 9755).", "HSE06 relaxation and single point, in our DFT code, 3 runs (169 atoms): 837 to 901 s each on 16 vCPUs (AMD EPYC 9755).", "r²SCAN force constants by finite differences, in our DFT code, 3 runs (169 atoms): 304 to 509 s each on 8 vCPUs (AMD EPYC, Intel Xeon)."]}